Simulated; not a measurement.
{"formula": "Y2Ir4CuGa3", "space_group": "P-4m2", "property": "Bader charges", "method": {"name": "r²SCAN, with Bader's analysis of the density", "program": "our DFT code", "known_error": "In our tests on over 100 crystals, our DFT code's and VASP's mean charges of an element differed by 0.01 e in the median, and by about 0.3 e at most, in perchlorates, where our DFT code's match a calculation with all the electrons."}, "notes": ["Sites are numbered by element in the order of the structure's list, and are given only where an element's atoms differ by 0.05 e or more.", "A Bader charge is not an oxidation state: in a salt it's usually smaller, and in an alloy it also counts how the atoms share the space.", "Our own script averages the atoms' charges, and gives any maximum of the density on a bond between two like atoms of a non-metal or metalloid to those atoms.", "Electrons between the atoms, as in an electride, count as an atom's unless the density has a maximum there.", "The values leave out spin–orbit coupling."], "values": {"mean_charges_e": {"Y": 1.87, "Ir": -1.26, "Cu": 0.06, "Ga": 0.42}, "charges_of_unlike_sites_e": {"Ir1": -1.01, "Ir2": -0.99, "Ir3": -1.53, "Ga1": 0.46, "Ga2": 0.4}, "mean_basin_volumes_Å3": {"Y": 15.0, "Ir": 23.2, "Cu": 13.1, "Ga": 13.1}}, "structure": {"cell": {"a": 4.085, "c": 10.51}, "sites": [["Y", "2g", 0, 0.5, 0.2493], ["Ir", "1a", 0, 0, 0], ["Ir", "1b", 0.5, 0.5, 0], ["Ir", "2g", 0, 0.5, 0.6378], ["Cu", "1c", 0.5, 0.5, 0.5], ["Ga", "1d", 0, 0, 0.5], ["Ga", "2g", 0, 0.5, 0.8682]], "relaxed_in": "r²SCAN", "starting_structure": "a calculated one from the Alexandria database"}, "ground_state": {"method": "r²SCAN", "program": "our DFT code", "energy_above_hull_meV_per_atom": 62, "magnetic_order": "none"}, "run_times": {"this_property": ["Our DFT code, r²SCAN single point with Bader charges (10 atoms, 486 k-points): 37 s on 4 vCPUs (AMD EPYC)."]}}